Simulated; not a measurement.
{"formula": "Zn4Si2O7(OH)2·H2O", "space_group": "Imm2", "property": "the elastic constants, and the bulk, shear and Young's moduli", "method": {"name": "small strains, starting from the crystal as relaxed in revPBE+D3", "program": "our DFT code", "run_in": "revPBE+D3", "as_run": ["Our DFT code strained the relaxed crystal, in revPBE+D3."], "in_general": "The cell is strained slightly along each independent direction, its atoms are relaxed, and the elastic constants are read from the stresses, in the ground state's own method and magnetic order. The moduli are Hill's means for a dense polycrystal at 0 K. They say how a perfect crystal gives at first, and nothing of when it yields or breaks. Our DFT code, VASP or ABINIT gives the forces and stresses, and our own scripts fit the constants to them. Outside our DFT code they also relax the atoms, and they correct VASP's stress for its cutoff."}, "notes": ["Our DFT code strained the relaxed crystal, in revPBE+D3."], "caution": "Some of these results are doubtful; see the notes after them.", "structure": {"cell": {"a": 8.466, "b": 10.823, "c": 5.124}, "sites": [["Zn", "8e", 0.2044, 0.1609, 0], ["H", "4c", 0.3798, 0, 0.1775], ["H", "4c", 0.4113, 0, 0.6513], ["Si", "4d", 0, 0.1455, 0.5071], ["O", "2a", 0, 0, 0.5992], ["O", "2b", 0, 0.5, 0.0293], ["O", "4c", 0.3095, 0, 0.027], ["O", "4d", 0, 0.1631, 0.1905], ["O", "8e", 0.161, 0.2049, 0.6332]], "relaxed_in": "revPBE+D3", "starting_structure": "a measured one from the Crystallography Open Database"}, "values": {"bulk_modulus_in_GPa": null, "shear_modulus_in_GPa": null, "Young's_modulus_in_GPa": null}, "notes_on_the_results": {"notes": ["Stiffness: a strain of about 1% moves atoms by up to 0.50 Å, too far for the stresses to be taken as linear in it, so there are no reliable elastic constants. The crystal is very soft along that motion, or unstable. Atoms of the site H1 move furthest, one of them roughly along [10−2], under the strain ε₂ = −1%, ε₅ = +1.5% (x along a and y in the plane of a and b).", "A linear fit to the stresses all the same gives, in GPa, C₁₁ = 103, C₁₂ = 68.7, C₁₃ = 48.7, C₂₂ = 131, C₂₃ = 47.6, C₃₃ = 107, C₄₄ = 14.1, C₅₅ = 9.2, C₆₆ = 18.9 (atoms relaxed under strains of about 1%, x along a and y in the plane of a and b). Hill's mean of those gives a bulk modulus of 73.7 GPa and a shear modulus of 18.3 GPa. These numbers may be far off, and don't count as results."]}, "run_times": {"this_calculation": ["Our DFT code, revPBE+D3 relaxation in a fixed cell for the elastic constants, 6 runs (20 atoms, 96 k-points): from 22 s (7 steps) to 2.0 min (20 steps) on 16 vCPUs, summing to 5.2 min."]}}